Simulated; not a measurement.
{"formula": "Pd5AuAs", "space_group": "P4/mmm", "property": "orbital make-up of the electronic states", "method": {"name": "r²SCAN, with Löwdin's projections of the states", "program": "our DFT code", "known_error": "In our tests on 61 crystals, our DFT code and VASP agreed within 0.05 eV on a centre and 1 point on a share nine times in ten, but another choice of orbitals often changes a share by 10 to 60% of itself, and typically moves a centre by 0.1 eV, or by 0.3 for an early metal's d and 0.7 for a metal's p."}, "notes": ["Our DFT code projects the states on free atoms' orbitals, made orthogonal by Löwdin's method, and our own script averages over energy, so counts and shares are approximate.", "A shell's centre is the mean energy of the middle 80% of its filled states, over all its element's atoms, and its marks are the means around their 10% and 90% points. Its count includes its share of the bonds, so a formally empty shell has one too.", "Energies are from the Fermi level, and states are counted down to −12 eV, or −17 for As 4s and As 4p. A shell may have gaps between its marks, so its centre is a mean and needn't be a level. Weight in a distant band can pull a mark far out, and the centre too.", "Densities of states are of both spins, and are converged to about 5%, except beside narrow peaks and in dips. Those at the Fermi level are averaged over about 0.1 eV, so beside a steep edge they take in its tail.", "The rest of the states lies in shells that aren't named, such as most elements' outer s, or in no orbital, as between the atoms. Most metals' empty p shells aren't projected on, so their neighbours' counts and shares take in part of that weight.", "These states are calculated without spin–orbit coupling, which would split Au 5d."], "caution": "The crystal's structure or ground state is in some doubt; see the notes after the results.", "values": {"filled_shells": {"Pd 4d": {"electrons_per_atom": 9.3, "centre_eV": -2.7, "lower_mark_eV": -5.0, "upper_mark_eV": -0.8}, "Au 5d": {"electrons_per_atom": 9.7, "centre_eV": -4.14, "lower_mark_eV": -5.4, "upper_mark_eV": -1.6}, "As 4s": {"electrons_per_atom": 1.6, "centre_eV": -12.3, "lower_mark_eV": -13.1, "upper_mark_eV": -4.1}, "As 4p": {"electrons_per_atom": 3.3, "centre_eV": -5.32, "lower_mark_eV": -6.7, "upper_mark_eV": -1.9}}, "states_at_the_fermi_level_per_eV_per_atom": 0.43, "mean_states_per_eV_per_atom_in_ranges_from_the_fermi_level": {"−1.5 to 0 eV": 1.16, "−0.3 to 0 eV": 0.46, "0 to 0.3 eV": 0.4, "0 to 1.5 eV": 0.36}, "shares_at_the_fermi_level_percent": {"Pd 4d": 59, "As 4p": 12, "Au 5d": 5, "As 4s": 4, "the rest": 20}, "states_at_the_fermi_level_per_eV_per_atom_of_its_element": {"Pd 4d": 0.35, "Au 5d": 0.16, "As 4s": 0.11, "As 4p": 0.37}}, "structure": {"cell": {"a": 3.993, "c": 7.03}, "sites": [["Pd", "1a", 0, 0, 0], ["Pd", "4i", 0, 0.5, 0.2906], ["Au", "1c", 0.5, 0.5, 0], ["As", "1d", 0.5, 0.5, 0.5]], "relaxed_in": "r²SCAN", "starting_structure": "a calculated one from the Alexandria database"}, "ground_state": {"method": "r²SCAN", "program": "our DFT code", "energy_above_hull_meV_per_atom": 15, "magnetic_order": "none"}, "notes_on_the_results": {"notes": ["Within 1.5 eV of the Fermi level the density of states, per eV and atom and averaged over about 0.1 eV, is highest (1.82) at −0.70 eV. Within 1.5 eV of the Fermi level it is lowest (0.29) at +1.15 eV.", "The remaining notes are on the crystal's structure and ground state.", "The crystal lies 15 meV per atom above another structure of this formula, one built by analogy with a form of Pd₅CuAs, in space group P4/mmm too but with its atoms arranged differently."]}, "run_times": {"this_property": ["Our DFT code, r²SCAN single point with density of states (7 atoms, 405 k-points, 2,890-point k-mesh for the density of states): 84 s on 4 vCPUs (Intel Xeon)."]}}